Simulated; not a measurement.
{"formula": "CsNa2TlF6", "space_group": "R3", "property": "spin–orbit splittings at the band edges", "method": {"name": "r²SCAN with spin–orbit coupling", "program": "dft", "known_error": "In our tests on 11 semiconductors with no atom heavier than tellurium, r²SCAN's split-off energies were typically 5% under the measured ones (in Carrier and Wei, arXiv:cond-mat/0403409), while its gaps are usually too narrow, and its spin splittings have had only one test against measurement (Sakano et al., arXiv:1205.3005)."}, "notes": ["The bands, and so the gap, were made self-consistent with spin–orbit coupling, with no atom moved.", "Coordinates of k are in the reciprocal axes of the conventional cell.", "The remaining notes are on the crystal's structure and ground state.", "The gap of a halide in r²SCAN is typically 25 to 35% too narrow, by our tests."], "values": {"r²SCAN_gap_without_the_coupling_eV": 4.03, "r²SCAN_gap_with_the_coupling_eV": 3.99, "valence_top_at": "near k = (0, 0, 1.12)", "conduction_bottom_at": "Γ", "valence_spin_splitting_meV": 29, "valence_spin_splitting_coefficient_α_eV_Å": 0.13, "conduction_spin_splitting_meV": 0, "conduction_spin_splitting_coefficient_α_eV_Å": "under 0.05"}, "structure": {"cell": {"a": 6.004, "c": 16.288}, "sites": [["Cs", "3a", 0, 0, 0], ["Na", "3a", 0, 0, 0.2237], ["Na", "3a", 0, 0, 0.7388], ["Tl", "3a", 0, 0, 0.5384], ["F", "9b", 0.0097, 0.328, 0.4778], ["F", "9b", 0.1487, 0.7889, 0.297]], "relaxed_in": "r²SCAN", "starting_structure": "a calculated one from the Alexandria database"}, "ground_state": {"method": "r²SCAN", "program": "dft", "energy_above_hull_meV_per_atom": 51, "magnetic_order": "none"}, "notes_on_the_results": {"notes": ["Without the coupling, neither edge is a threefold level that lies clear of the other bands, so no split-off energy is given.", "Spins at the valence edge: the band's two branches lie 29 meV apart. The edge lies 0.145 Å⁻¹ from the zone-boundary point k = (0, 0, 1.5), where time reversal makes them meet, and 10 meV higher than the band there. Near that point they part by 2αk, with a linear coefficient α of 0.13 eV Å along [0 0 1] and next to nothing across it. The spins keep mostly to one axis, along [0 0 1]. Their component along it makes up 100% of their squared length, with each direction of k weighted by its splitting squared. Rashba's pattern makes up 0% of the spins' squared length, with the same weights.", "Spins at the conduction edge: the band's two branches lie within 1 meV of each other. Near Γ they have no splitting that is linear in k, or one with a coefficient under 0.05 eV Å. The fit gives about 0.015, which is too small to be resolved here."]}, "run_times": {"this_property": ["r²SCAN+SOC single point with band energies (10 atoms, 4×4×4 k-mesh, with a search for the band edges over many further k-points): 25 s on 16 vCPUs (Intel Xeon)."]}}